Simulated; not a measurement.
{"property": "formation energy and charge levels of a defect in a 2D semiconductor or insulator", "host": "monolayer MoSe₂ (2H)", "formula": "MoSe2", "defect": "the atoms of SO on a site of Se", "symbol": "SO_Se", "series": ["Groups on a site of Se, in monolayer MoSe₂, with what is put in changing", "Monolayers with SO on the site of an anion, with the host changing"], "method": "Plane-wave PAW DFT in our DFT code, on a free-standing monolayer that repeats only in its plane, with no symmetry and no vibrations. r²SCAN+rVV10 made 84 rough relaxations in a cell of 48 sites at one k-point, from different sites, remade bonds, random moves and net spins, and from the lowest neutral shapes among 120 relaxations in a learned potential. The search had no starts from the learned potential PET-MAD. In 3,051 other cases its starts gave a neutral form over 0.1 eV (4% of a typical gap) below the other first starts' in 1.0%, and such a form of another defect in 2.4%. That test covered only neutral states. r²SCAN+rVV10 relaxed the lowest few at each charge in the main cell of 108 sites at Γ, and HSE06, which has no dispersion here, relaxed the lowest few of those, and each charge's shape at the next. r²SCAN+rVV10 also tried HSE06's lowest. rev-vdW-DF2 relaxed only r²SCAN+rVV10's lowest, or failing that HSE06's. Each of these three functionals has its own lattice, which is held. Forces were brought under 0.025 eV/Å. The charges from −2 to +2 were tried. The screened hybrid is a single point on HSE06's structure. It is r²SCAN with a share of exact exchange that follows the sheet's calculated screening, from 6% at short range to 100% at long range. Spin–orbit coupling is only in the values that name it, which are single points with any moment along the normal. Each listed charge's lowest state in the main cell was tested by our DFT code's search for lower electronic states. A charged cell is corrected to a lone defect by our own form of the dielectric-slab correction (after Komsa and others, Phys. Rev. X 4, 031044), with r²SCAN+rVV10's static polarisabilities and the far atoms' potentials.", "lab_check_and_known_error": "This kind missed its lab check for levels, sites and ionisation energies, and passed it for the type of doping. The levels were measured by tunnelling in Mo and W dichalcogenides on substrates, while these sheets are free, and are themselves uncertain by 0.1 to 0.35 eV. With spin–orbit shifts added, HSE06's one-electron levels missed 21 measured depths by 0.30 eV on average (14% of the gap, against a mark of 10%), mostly by being shallower, and ordered 87% of clearly different pairs rightly. Its charge transition levels missed 12 by 0.29 eV (15%), the screened hybrid's by 0.27 (14%), and both ordered only 55% rightly. HSE06 had the measured type of doping in 24 of 26 cases, and the site, shape or spin in 10 of 14, some of them measured on thicker crystals, and two hosts' ionisation energies missed by 3% on average. Before doubtful measurements were set aside those were 25 of 29, 10 of 15 and, for three hosts, 6%. No formation energy was checked against a measurement. In r²SCAN+rVV10, and mostly in Mo and W dichalcogenides, a cell about twice as large moved formation energies and levels by 0.02 eV on average (under 1% of the mean energy or gap), though a shallow carrier's can move by 0.2. In that functional VASP repeated 49 formation energies to 0.02 eV on average (0.7% of their mean size), and 99 levels to under 0.01 eV (0.3% of the gap). In 59 cases from across this kind, a search with three times the starts found an HSE06 state that was over 0.1 eV lower (4% of a typical gap) at 10 of 195 charges, by up to 0.85 eV, though at none in a Mo or W dichalcogenide.", "definitions": "A defect counts as named while its guests stay near their sites and no other atom leaves its own by most of a bond. Other defects of the same atoms, such as swaps, weren't searched in full. Charge transition levels are thermodynamic, between the lowest shapes and spins found at each charge, and include the weakly screened energy of charging a sheet in vacuum. Of the band gaps, only the screened hybrid's and G₀W₀'s have that energy too, so a level just beyond another method's edge (a negative depth) can be inside a free sheet's gap. The screened hybrid's depths can be a few tenths of an eV too large, as its gap is mostly wider than G₀W₀'s and lacks spin–orbit coupling. A substrate or a dielectric would narrow the gap, and make donors and acceptors shallower. A carrier spreads over the cell if its mean weight on the outer half of the atoms is over 60% of that on all. A charge that is only such a carrier isn't counted, and a method that doesn't hold a charge has no value for its levels. A defect that is positive at mid-gap acts as a donor, and one that is negative as an acceptor, while a neutral one may still be a deep trap. There two charges are given where a level lies within 0.1 eV, and a neutral defect's spread carrier counts as given up. The screening length is 2π times the in-plane polarisability. One-electron levels are Kohn–Sham eigenvalues above that method's valence band, aligned by the far atoms with no charge correction. They're among the ten bands on either side of the last filled one, less those that spread over the cell. Without spin or spin–orbit coupling each holds two electrons. HSE06's solid reservoirs have r²SCAN+rVV10's cells, which are scaled to its own minimum unless they hold layers, chains or molecules. In a limit that is rich in one of the host's elements, the monolayer sets the other's, and no further compound is considered. A method in which the monolayer is unstable against its elements has no such limits. Heights count from the bent sheet, and nearest atoms are in Å from the defect's middle, with z along the normal. Moments are Hirshfeld's. A small v is a vacancy.", "notes": ["At the charge +2, r²SCAN+rVV10 didn't hold a further hole at the defect.", "At the charge +1, HSE06 didn't hold a further hole at the defect.", "In HSE06 the level to the charge -2 lies well inside the conduction band, and isn't listed."], "host_values": {"lattice_constants_Å": {"HSE06": [3.281], "r²SCAN+rVV10": [3.304], "rev-vdW-DF2": [3.304]}, "bonds_in_HSE06_Å": {"Mo–Se": [2.51]}, "band_gap_eV": {"HSE06": 1.98, "screened hybrid": 2.44, "r²SCAN+rVV10": 1.57, "rev-vdW-DF2": 1.49, "r²SCAN+rVV10 with spin–orbit coupling": 1.46, "G₀W₀ from r²SCAN, on HSE06's structure": 2.18}, "valence_band_from_the_vacuum_eV": {"HSE06": -5.72, "screened hybrid": -5.99, "r²SCAN+rVV10": -5.58, "rev-vdW-DF2": -5.53, "r²SCAN+rVV10 with spin–orbit coupling": -5.48}, "static_screening_length_in_r²SCAN+rVV10_Å": 49.5, "carriers_trapped_by_the_perfect_sheet": {"about": "In the same cells and methods, the sheet with no defect was searched for a pair of holes or of electrons that traps itself, from joined atoms and broken bonds, and in HSE06 for a single carrier, from a few distortions. A positive depth means that they are lower trapped than in the band, and a negative one that the state is metastable. No barrier to trapping was calculated, and none of this was checked against a measurement.", "states": [{"carriers": "an electron", "structure_in_HSE06": "No bond is made or broken. The largest moment is 0.53 μB, on Mo.", "transition": "(0/-1)", "below_the_conduction_band_eV": {"HSE06": -0.29, "screened hybrid": -0.07}}]}, "formation_energy_eV_per_formula_unit": {"HSE06": -2.31, "r²SCAN+rVV10": -2.05, "rev-vdW-DF2": -1.85}}, "formation_energy_when_neutral_eV": {"from α-S, O₂ gas and solid Se (P3_121)": {"HSE06": -0.79, "r²SCAN+rVV10": -1.08, "rev-vdW-DF2": -1.13}, "on the two limits": "They are lower bounds, since a guest's own compounds with the host's elements may form first, which can raise them by several eV.", "Mo-rich, with S from α-S and O from O₂ gas": {"HSE06": -1.95, "r²SCAN+rVV10": -2.1, "rev-vdW-DF2": -2.06}, "Se-rich, with S from α-S and O from O₂ gas": {"HSE06": -0.79, "r²SCAN+rVV10": -1.08, "rev-vdW-DF2": -1.13}}, "charge_with_the_Fermi_level_at_mid_gap": {"HSE06": "0", "screened hybrid": "0", "r²SCAN+rVV10": "0", "rev-vdW-DF2": "0"}, "charges_stable_within_the_gap": {"HSE06": [0], "screened hybrid": [0]}, "charge_transition_levels": [{"transition": "(0/-1)", "from_the_vacuum_eV": {"HSE06": -3.52, "screened hybrid": -3.53, "rev-vdW-DF2": -3.7}, "above_the_valence_band_eV": {"HSE06": 2.21, "screened hybrid": 2.46, "rev-vdW-DF2": 1.84}, "below_the_conduction_band_eV": {"HSE06": -0.23, "screened hybrid": -0.02, "rev-vdW-DF2": -0.34}, "notes_on_the_results": {"caution": ["In HSE06 and the screened hybrid the perfect sheet's own level for trapped electrons is deeper than this one or within 0.2 eV of it, so in this step the defect holds them little better, if at all."]}}], "agreement_of_the_methods": "HSE06, r²SCAN+rVV10 and rev-vdW-DF2 agree on the sign of the formation energy from the elements, and span 0.34 eV, or 30% of the largest. HSE06, screened hybrid, r²SCAN+rVV10 and rev-vdW-DF2 agree on its charge at mid-gap. From the vacuum, the 3 functionals' (0/-1) levels span 0.18 eV, or 9% of HSE06's gap.", "states": [{"charge": 0, "method": "HSE06", "net_spin_μB": 0, "structure": "One S lies 0.28 Å inwards from a site of Se, with 1 O at 1.47 Å and 3 Mo at 2.36 Å. One O lies 1.20 Å outwards from a site of Se, with 1 S at 1.47 Å.", "Bader_charges_e": ["S +0.51", "O -1.28"], "one_electron_levels_in_the_gap_eV": {"HSE06": [], "r²SCAN+rVV10 with spin–orbit coupling": []}, "nearest_atoms": ["S 0.00 0.00 1.33", "O 0.00 0.00 2.81", "Mo -1.65 0.95 -0.07", "Mo 0.00 -1.90 -0.07", "Mo 1.65 0.95 -0.07", "Se 0.00 0.00 -1.72", "Se -1.63 2.82 1.62", "Se 1.62 -2.82 1.62", "Se 3.25 0.00 1.62", "Se 1.63 2.82 1.62", "Se -3.25 0.00 1.62", "Se -1.62 -2.82 1.62"]}, {"charge": -1, "method": "HSE06", "net_spin_μB": 1, "structure": "One S lies 0.22 Å inwards and 0.06 Å sideways from a site of Se, with 1 O at 1.48 Å and 3 Mo at 2.32 and 2.37 (×2) Å. One O lies 1.25 Å outwards and 0.14 Å sideways from a site of Se, with 1 S at 1.48 Å.", "largest_moments_μB": ["Mo 0.48", "Mo 0.45", "Mo -0.16", "Mo 0.10", "Mo -0.07"], "Bader_charges_e": ["S +0.49", "O -1.29"], "one_electron_levels_in_the_gap_eV": {"HSE06": ["1.39: up, filled, 68% on Mo, 29% on Se"]}, "charge_correction_eV": 0.78, "nearest_atoms": ["S 0.00 -0.04 1.39", "O 0.00 0.04 2.87", "Mo -0.02 -1.86 -0.04", "Mo -1.63 0.88 -0.06", "Mo 1.63 0.87 -0.07", "Se 0.00 -0.04 -1.76", "Se -1.62 2.74 1.62", "Se 1.63 2.73 1.62", "Se 3.24 -0.10 1.62", "Se -3.24 -0.09 1.62", "Se -1.61 -2.92 1.62", "Se 1.60 -2.94 1.60"]}], "lowest_neutral_shapes_of_the_search": [{"method": "r²SCAN+rVV10, roughly, in the small cell", "above_the_lowest_eV": 0.0, "net_spin_μB": 0, "structure": "One S lies 0.28 Å inwards from a site of Se, with 1 O at 1.48 Å and 3 Mo at 2.38 Å. One O lies 1.20 Å outwards from a site of Se, with 1 S at 1.48 Å."}, {"method": "r²SCAN+rVV10, roughly, in the small cell", "above_the_lowest_eV": 0.88, "net_spin_μB": 0, "structure": "One S lies 2.00 Å beyond the sheet's outer plane of atoms, in line with a site of Se along the normal, with 1 Se at 2.08 Å. One O lies 0.68 Å inwards from a site of Se, with 3 Mo at 2.05 Å."}, {"method": "r²SCAN+rVV10, roughly, in the small cell", "above_the_lowest_eV": 1.05, "net_spin_μB": 0, "structure": "One S lies 0.16 Å inwards from a site of Se, with 3 Mo at 2.40 Å. One O lies 1.52 Å beyond the sheet's outer plane of atoms, in line with a site of Se along the normal, with 1 Se at 1.64 Å."}, {"method": "r²SCAN+rVV10, roughly, in the small cell", "above_the_lowest_eV": 1.37, "net_spin_μB": 0, "structure": "One S lies 0.07 Å outwards and 0.59 Å sideways from a site of Se, with 1 O at 1.57 Å and 3 Mo at 2.44 (×2) and 3.08 Å. One O lies 0.28 Å outwards and 0.96 Å sideways from a site of Se, with 1 S at 1.57 Å and 1 Mo at 2.13 Å."}], "run_times": ["r²SCAN+rVV10 single point in our DFT code (48 atoms): 16 s on 4 vCPUs (AMD EPYC).", "r²SCAN+rVV10 rough relaxations of the search, up to eight in turn, in our DFT code, 16 runs (49 atoms): 102 to 1,937 s each on 4 vCPUs (AMD EPYC 9755).", "relaxations with a learned potential, and not DFT (49 atoms): 4 s on one shared H100.", "r²SCAN+rVV10 single point in our DFT code, 3 runs (108 to 109 atoms): 47 to 152 s each on 16 vCPUs (AMD EPYC, Intel Xeon Platinum 8488C).", "r²SCAN+rVV10 relaxation in our DFT code, 8 runs (109 atoms): 135 to 600 s each on 16 vCPUs (AMD EPYC 9755, Intel Xeon 6975P-C, Intel Xeon Platinum 8375C, Intel Xeon Platinum 8488C).", "HSE06 single point in our DFT code (108 atoms): 20 s on one H200.", "HSE06 relaxation in our DFT code, 7 runs (109 atoms): 15 to 51 s each on one H100.", "HSE06 search for a lower electronic state in our DFT code, 3 runs (109 atoms): 79 to 167 s each on one H100.", "r²SCAN+rVV10 search for a lower electronic state in our DFT code (109 atoms): 1,023 s on 16 vCPUs (AMD EPYC 9755).", "screened hybrid single point in our DFT code (108 atoms): 43 s on one H200.", "screened hybrid single point with a search for a lower electronic state in our DFT code, 3 runs (109 atoms): 52 to 186 s each on one H100.", "rev-vdW-DF2 single point in our DFT code (108 atoms): 37 s on 16 vCPUs (AMD EPYC).", "rev-vdW-DF2 relaxation with a search for a lower electronic state in our DFT code, 3 runs (109 atoms): 124 to 624 s each on 16 vCPUs (AMD EPYC 9755, Intel Xeon 6975P-C).", "r²SCAN+rVV10 spin–orbit single point in our DFT code (108 atoms): 20 s on one H200.", "r²SCAN+rVV10 spin–orbit single point with a search for a lower electronic state in our DFT code (109 atoms): 24 s on one H100."]}